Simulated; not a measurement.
{"formula": "VRuIrGa", "space_group": "F-43m", "property": "plasma frequency and Fermi velocity", "method": {"name": "r²SCAN", "program": "The DFT code and BoltzTraP2 26.3.1", "known_error": "In our tests on 28 metals, its plasma frequencies missed the measured ones by 13% in the median and were mostly too high, most of all in the magnets Fe and FeSn, at 1.7 and 2.6 times the measured."}, "notes": ["BoltzTraP2 interpolated the bands from 145 irreducible k-points. The sums over the Fermi surface are at 300 K, without spin–orbit coupling. The plasma frequency is Drude's, unscreened. All electrons are taken to have one mean free path λ, which isn't calculated. Correlations that make electrons heavier are left out.", "These are the figures of the magnetic order that is given, and can change much with that order.", "The remaining notes are on the crystal's structure and ground state.", "r²SCAN can give a metal moments that are too large, or that the real one lacks, and can choose the wrong order."], "caution": "The crystal's structure or ground state is in some doubt; see the notes after the results.", "structure": {"cell": {"a": 6.013}, "sites": [["V", "4a", 0, 0, 0], ["Ru", "4c", 0.25, 0.25, 0.25], ["Ir", "4d", 0.75, 0.75, 0.75], ["Ga", "4b", 0.5, 0.5, 0.5]], "relaxed_in": "r²SCAN", "starting_structure": "a calculated one from the Alexandria database"}, "values": {"plasma_frequency_eV": 2.38, "rms_fermi_velocity_1e5_m_per_s": 2.09, "resistivity_times_mean_free_path_1e-16_ohm_m2": 18.5, "spin_polarisation_of_current_percent": 93}, "ground_state": {"method": "r²SCAN", "program": "dft", "energy_above_hull_meV_per_atom": 35, "magnetic_order": "ferromagnetic", "kind_of_order_is_decided_in_this_method": false}, "notes_on_the_results": {"notes": ["The mean plasma frequency is 2.34 eV for the majority spin and 0.45 eV for the minority spin, which add in squares. In these sums the two spins have 0.67 and 0.01 states per eV and atom, with root-mean-square velocities of 2.06 and 4.06 × 10⁵ m/s. With one relaxation time, the current's spin polarisation is 93%, in favour of the majority spin.", "The remaining notes are on the crystal's structure and ground state.", "The magnetic order is undecided, since the lowest states are too close to rank with confidence."]}, "run_times": {"this_property": ["r²SCAN single point with band energies, 3 runs (4 atoms, 16×16×16 k-mesh, spin-polarised): from 16 s (bands at 145 k-points) to 50 s (bands at 320 k-points) on 4 vCPUs, summing to 93 s.", "BoltzTraP2, band interpolation and Boltzmann transport, 2 runs (4 atoms, 12 bands): 6 s (145 irreducible k-points) and 7 s (56 irreducible k-points) on 4 vCPUs (AMD EPYC).", "Together these used 7.1 vCPU-minutes."]}}